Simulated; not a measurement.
{"series": "Dopants on 6.25% of the Te sites of CdTe (9.0×10²⁰ cm⁻³)", "what_changes": "the dopant", "about": "These values are gathered from the members' own records, and the series may have further members that aren't given here. A pair of members is compared in the methods that have both. The methods disagree on it if two put it in opposite orders, each by more than any stated margin, and it's otherwise too close to tell if one is within that margin. Signs are counted likewise. A percentage is null where the mean size is within the margin. Agreement between methods doesn't show that they're right.", "quantities": [{"quantity": "free electrons for each dopant, with holes negative", "methods_and_checks": ["Plane-wave PAW calculations in VASP 6.6.1 (our patched build) of ordered supercells with the undoped lattice, on r²SCAN's structures (with rVV10 in a layered host), with no spin–orbit coupling. Our own script unfolds their bands onto the host's."], "agreement": {"margin": 0.15, "all methods": {"on_each_pair's_order": {"agree": 12, "disagree": 0, "too_close_to_tell": 9}}, "r²SCAN against HSE06": {"on_each_pair's_order": {"agree": 12, "disagree": 0, "too_close_to_tell": 9}, "mean_difference": 0.0, "mean_absolute_difference_as_percent_of_the_mean_size": 0.0}, "TASK against HSE06": {"on_each_pair's_order": {"agree": 12, "disagree": 0, "too_close_to_tell": 9}, "mean_difference": 0.0, "mean_absolute_difference_as_percent_of_the_mean_size": 0.0}, "LAK against HSE06": {"on_each_pair's_order": {"agree": 12, "disagree": 0, "too_close_to_tell": 9}, "mean_difference": 0.0, "mean_absolute_difference_as_percent_of_the_mean_size": 0.0}}}, {"quantity": "the change in the gap between the host's band edges, at the undoped lattice, in eV", "methods_and_checks": ["Plane-wave PAW calculations in VASP 6.6.1 (our patched build) of ordered supercells with the undoped lattice, on r²SCAN's structures (with rVV10 in a layered host), with no spin–orbit coupling. Our own script unfolds their bands onto the host's. None of these functionals has the carriers' dynamical screening, which narrows a real doped crystal's gap, and only the hybrid has part of their exchange. The gap's narrowing by carriers missed our check: for Si in β-Ga₂O₃ and Zn in GaAs, HSE06 gave only about 12% of that inferred from measurements, and the meta-GGAs about 5%. For 11 isovalent dopants in tetrahedral hosts and In₂O₃, HSE06's change of gap, with the lattice free, always had the measured sign, and a median error of 0.02 eV, or 18% (15 to 34% in the meta-GGAs). It missed our check on the differences between one host's dopants. The array's shape matters. For 147 dopants in two shapes of cell, scaled to one concentration, r²SCAN's change of gap differed by a median of 0.012 eV (28% of it), and for one in ten by over 0.04 eV, or more than its own size. The edges are the host's own, at Γ and at Γ, and each is the mean of any states that the dopant splits, at one k-point of the cell. Its own states, a split-off one or another valley may lie further into the gap."], "agreement": {"margin": 0.01, "all methods": {"on_each_pair's_order": {"agree": 20, "disagree": 0, "too_close_to_tell": 1}}, "r²SCAN against HSE06": {"on_each_pair's_order": {"agree": 20, "disagree": 0, "too_close_to_tell": 1}, "mean_difference": 0.0303, "mean_absolute_difference_as_percent_of_the_mean_size": 20.4}, "TASK against HSE06": {"on_each_pair's_order": {"agree": 20, "disagree": 0, "too_close_to_tell": 1}, "mean_difference": 0.0114, "mean_absolute_difference_as_percent_of_the_mean_size": 16.5}, "LAK against HSE06": {"on_each_pair's_order": {"agree": 20, "disagree": 0, "too_close_to_tell": 1}, "mean_difference": 0.0179, "mean_absolute_difference_as_percent_of_the_mean_size": 17.6}}}, {"quantity": "the change in the gap once the lattice is free, in eV", "methods_and_checks": ["Plane-wave PAW calculations in VASP 6.6.1 (our patched build) of ordered supercells with the undoped lattice, on r²SCAN's structures (with rVV10 in a layered host), with no spin–orbit coupling. Our own script unfolds their bands onto the host's. None of these functionals has the carriers' dynamical screening, which narrows a real doped crystal's gap, and only the hybrid has part of their exchange. The gap's narrowing by carriers missed our check: for Si in β-Ga₂O₃ and Zn in GaAs, HSE06 gave only about 12% of that inferred from measurements, and the meta-GGAs about 5%. For 11 isovalent dopants in tetrahedral hosts and In₂O₃, HSE06's change of gap, with the lattice free, always had the measured sign, and a median error of 0.02 eV, or 18% (15 to 34% in the meta-GGAs). It missed our check on the differences between one host's dopants. The array's shape matters. For 147 dopants in two shapes of cell, scaled to one concentration, r²SCAN's change of gap differed by a median of 0.012 eV (28% of it), and for one in ten by over 0.04 eV, or more than its own size. The edges are the host's own, at Γ and at Γ, and each is the mean of any states that the dopant splits, at one k-point of the cell. Its own states, a split-off one or another valley may lie further into the gap. To that is added the undoped host's change of gap, in r²SCAN, under the strain that would free the doped cell."], "agreement": {"margin": 0.01, "all methods": {"on_each_pair's_order": {"agree": 19, "disagree": 0, "too_close_to_tell": 2}}, "r²SCAN against HSE06": {"on_each_pair's_order": {"agree": 19, "disagree": 0, "too_close_to_tell": 2}, "mean_difference": 0.0304, "mean_absolute_difference_as_percent_of_the_mean_size": 24.9}, "TASK against HSE06": {"on_each_pair's_order": {"agree": 20, "disagree": 0, "too_close_to_tell": 1}, "mean_difference": 0.0111, "mean_absolute_difference_as_percent_of_the_mean_size": 19.9}, "LAK against HSE06": {"on_each_pair's_order": {"agree": 19, "disagree": 0, "too_close_to_tell": 2}, "mean_difference": 0.0177, "mean_absolute_difference_as_percent_of_the_mean_size": 21.3}}}, {"quantity": "the Fermi level's depth into the valence band, in eV", "methods_and_checks": ["Plane-wave PAW calculations in VASP 6.6.1 (our patched build) of ordered supercells with the undoped lattice, on r²SCAN's structures (with rVV10 in a layered host), with no spin–orbit coupling. Our own script unfolds their bands onto the host's. The rise of the absorption edge, or of the Fermi level over the valence edge, missed our check: for 10 donors in oxides and GaN, HSE06's was always above the measured one, by a median of 0.24 eV, or 82%, and the meta-GGAs' by 0.23 to 0.29 eV. It had the right order in 39 of the 41 pairs of one lab's samples that differ by over 0.05 eV. Between two shapes of cell, for 120 donors and acceptors in r²SCAN, the dopant's effect on the Fermi level differed by a median of 0.006 eV (2% of its depth), and for one in ten by over 0.04 eV (9%). Its effect on the mass differed by under 4% of the mass for nine in ten."], "agreement": {"margin": 0.03, "all methods": {"on_each_pair's_order": {"agree": 1, "disagree": 0, "too_close_to_tell": 5}}, "r²SCAN against HSE06": {"on_each_pair's_order": {"agree": 1, "disagree": 0, "too_close_to_tell": 5}, "mean_difference": -0.01, "mean_absolute_difference_as_percent_of_the_mean_size": 5.5}, "TASK against HSE06": {"on_each_pair's_order": {"agree": 1, "disagree": 0, "too_close_to_tell": 5}, "mean_difference": -0.0118, "mean_absolute_difference_as_percent_of_the_mean_size": 6.5}, "LAK against HSE06": {"on_each_pair's_order": {"agree": 1, "disagree": 0, "too_close_to_tell": 5}, "mean_difference": -0.0125, "mean_absolute_difference_as_percent_of_the_mean_size": 6.9}}}, {"quantity": "the holes' optical mass, in free electron masses", "methods_and_checks": ["Plane-wave PAW calculations in VASP 6.6.1 (our patched build) of ordered supercells with the undoped lattice, on r²SCAN's structures (with rVV10 in a layered host), with no spin–orbit coupling. Our own script unfolds their bands onto the host's. The masses missed our check against measured plasma energies: for 10 pairs of host and dopant, HSE06's median error was 32%, and the meta-GGAs' 19 to 34%. In HSE06, Mo in In₂O₃ got no mass, and counts as a miss. P in Ge was within 1%, Sn in In₂O₃ about 10% too light, C in GaAs 45% too heavy, and Nb in SrTiO₃ 65% too light. Two labs' masses for Al in ZnO themselves differ by a factor of 1.8. Between two shapes of cell, for 120 donors and acceptors in r²SCAN, the dopant's effect on the Fermi level differed by a median of 0.006 eV (2% of its depth), and for one in ten by over 0.04 eV (9%). Its effect on the mass differed by under 4% of the mass for nine in ten."], "agreement": {"margin": 0.05, "all methods": {"on_each_pair's_order": {"agree": 2, "disagree": 0, "too_close_to_tell": 4}}, "r²SCAN against HSE06": {"on_each_pair's_order": {"agree": 2, "disagree": 0, "too_close_to_tell": 4}, "mean_difference": 0.0282, "mean_absolute_difference_as_percent_of_the_mean_size": 4.6}, "TASK against HSE06": {"on_each_pair's_order": {"agree": 2, "disagree": 0, "too_close_to_tell": 4}, "mean_difference": 0.034, "mean_absolute_difference_as_percent_of_the_mean_size": 5.5}, "LAK against HSE06": {"on_each_pair's_order": {"agree": 2, "disagree": 0, "too_close_to_tell": 4}, "mean_difference": 0.037, "mean_absolute_difference_as_percent_of_the_mean_size": 6.0}}}, {"quantity": "the holes' optical mass over that of the undoped host's rigid bands with as many, less one, in %", "methods_and_checks": ["Plane-wave PAW calculations in VASP 6.6.1 (our patched build) of ordered supercells with the undoped lattice, on r²SCAN's structures (with rVV10 in a layered host), with no spin–orbit coupling. Our own script unfolds their bands onto the host's. Between two shapes of cell, for 120 donors and acceptors in r²SCAN, the dopant's effect on the Fermi level differed by a median of 0.006 eV (2% of its depth), and for one in ten by over 0.04 eV (9%). Its effect on the mass differed by under 4% of the mass for nine in ten."], "agreement": {"margin": 8.0, "all methods": {"on_each_pair's_order": {"agree": 2, "disagree": 0, "too_close_to_tell": 4}}, "r²SCAN against HSE06": {"on_each_pair's_order": {"agree": 2, "disagree": 0, "too_close_to_tell": 4}, "mean_difference": 1.25, "mean_absolute_difference_as_percent_of_the_mean_size": null}, "TASK against HSE06": {"on_each_pair's_order": {"agree": 2, "disagree": 0, "too_close_to_tell": 4}, "mean_difference": 1.75, "mean_absolute_difference_as_percent_of_the_mean_size": null}, "LAK against HSE06": {"on_each_pair's_order": {"agree": 2, "disagree": 0, "too_close_to_tell": 4}, "mean_difference": 1.5, "mean_absolute_difference_as_percent_of_the_mean_size": null}}}, {"quantity": "the rise of the vertical absorption edge with holes, at the undoped lattice, in eV", "methods_and_checks": ["Plane-wave PAW calculations in VASP 6.6.1 (our patched build) of ordered supercells with the undoped lattice, on r²SCAN's structures (with rVV10 in a layered host), with no spin–orbit coupling. Our own script unfolds their bands onto the host's. None of these functionals has the carriers' dynamical screening, which narrows a real doped crystal's gap, and only the hybrid has part of their exchange. The rise of the absorption edge, or of the Fermi level over the valence edge, missed our check: for 10 donors in oxides and GaN, HSE06's was always above the measured one, by a median of 0.24 eV, or 82%, and the meta-GGAs' by 0.23 to 0.29 eV. It had the right order in 39 of the 41 pairs of one lab's samples that differ by over 0.05 eV."], "agreement": {"margin": 0.03, "all methods": {"on_each_pair's_order": {"agree": 6, "disagree": 0}}, "r²SCAN against HSE06": {"on_each_pair's_order": {"agree": 6, "disagree": 0}, "mean_difference": 0.0075, "mean_absolute_difference_as_percent_of_the_mean_size": 7.6}, "TASK against HSE06": {"on_each_pair's_order": {"agree": 6, "disagree": 0}, "mean_difference": -0.0278, "mean_absolute_difference_as_percent_of_the_mean_size": 16.1}, "LAK against HSE06": {"on_each_pair's_order": {"agree": 6, "disagree": 0}, "mean_difference": -0.0103, "mean_absolute_difference_as_percent_of_the_mean_size": 9.7}}}, {"quantity": "the lattice's mean linear strain over the dopants' density, in Å³", "methods_and_checks": [{"for": ["N", "P", "As", "Sb"], "about": "r²SCAN in VASP 6.6.1 (our patched build): the stress of an ordered supercell, relaxed at the undoped lattice, over the host's stiffness. Against measured lattices, for 17 dopants in Si, Ge, diamond, GaAs, GaSb and two oxides, the median error in the strain over the dopants' density was 0.25 Å³, or 9%, with every sign right, which passed our check. In those oxides, Nb's in SrTiO₃ was 1% too large, and Sn's in In₂O₃ 37% too small. It has no layered host."}, {"for": ["Cl", "Br", "I"], "about": "r²SCAN in VASP 6.6.1 (our patched build): the stress of an ordered supercell, relaxed at the undoped lattice, over the host's stiffness. Against measured lattices, for 17 dopants in Si, Ge, diamond, GaAs, GaSb and two oxides, the median error in the strain over the dopants' density was 0.25 Å³, or 9%, with every sign right, which passed our check. In those oxides, Nb's in SrTiO₃ was 1% too large, and Sn's in In₂O₃ 37% too small. It has no layered host. "}]}, {"quantity": "the scattering potential for holes, in eV Å³", "methods_and_checks": ["Plane-wave PAW calculations in VASP 6.6.1 (our patched build) of ordered supercells with the undoped lattice, on r²SCAN's structures (with rVV10 in a layered host), with no spin–orbit coupling. Our own script unfolds their bands onto the host's. The array folds host states near the valence edge onto each other, and the dopant's self-consistent potential mixes them. The scattering potential is the root-mean-square matrix element between those that first become nearly level, about 0.19 eV from the edge and 0.68 Å⁻¹ apart, times the cell's volume. Where a second band is nearly level at the same wavevector, the mean includes the element with it too, which may be zero by symmetry. In the Born approximation the rate of scattering between them goes as its square. It isn't a mobility, and says nothing of scattering between other states. It's left out where the dopant mixes them strongly with further levels. It hasn't been checked against measurements."], "agreement": {"margin": 10.0, "all methods": {"on_each_pair's_order": {"agree": 6, "disagree": 0}}, "r²SCAN against HSE06": {"on_each_pair's_order": {"agree": 6, "disagree": 0}, "mean_difference": -6.5, "mean_absolute_difference_as_percent_of_the_mean_size": 6.8}, "TASK against HSE06": {"on_each_pair's_order": {"agree": 6, "disagree": 0}, "mean_difference": 2.0, "mean_absolute_difference_as_percent_of_the_mean_size": 13.0}, "LAK against HSE06": {"on_each_pair's_order": {"agree": 6, "disagree": 0}, "mean_difference": -4.75, "mean_absolute_difference_as_percent_of_the_mean_size": 4.9}}}, {"quantity": "the Fermi level's depth into the conduction band, in eV", "methods_and_checks": ["Plane-wave PAW calculations in VASP 6.6.1 (our patched build) of ordered supercells with the undoped lattice, on r²SCAN's structures (with rVV10 in a layered host), with no spin–orbit coupling. Our own script unfolds their bands onto the host's. The rise of the absorption edge, or of the Fermi level over the valence edge, missed our check: for 10 donors in oxides and GaN, HSE06's was always above the measured one, by a median of 0.24 eV, or 82%, and the meta-GGAs' by 0.23 to 0.29 eV. It had the right order in 39 of the 41 pairs of one lab's samples that differ by over 0.05 eV. Between two shapes of cell, for 120 donors and acceptors in r²SCAN, the dopant's effect on the Fermi level differed by a median of 0.006 eV (2% of its depth), and for one in ten by over 0.04 eV (9%). Its effect on the mass differed by under 4% of the mass for nine in ten."], "agreement": {"margin": 0.03, "all methods": {"on_each_pair's_order": {"agree": 0, "disagree": 0, "too_close_to_tell": 3}}, "r²SCAN against HSE06": {"on_each_pair's_order": {"agree": 0, "disagree": 0, "too_close_to_tell": 3}, "mean_difference": -0.0733, "mean_absolute_difference_as_percent_of_the_mean_size": 6.1}, "TASK against HSE06": {"on_each_pair's_order": {"agree": 0, "disagree": 0, "too_close_to_tell": 3}, "mean_difference": -0.174, "mean_absolute_difference_as_percent_of_the_mean_size": 14.6}, "LAK against HSE06": {"on_each_pair's_order": {"agree": 1, "disagree": 0, "too_close_to_tell": 2}, "mean_difference": -0.125, "mean_absolute_difference_as_percent_of_the_mean_size": 10.5}}}, {"quantity": "the electrons' optical mass, in free electron masses", "methods_and_checks": ["Plane-wave PAW calculations in VASP 6.6.1 (our patched build) of ordered supercells with the undoped lattice, on r²SCAN's structures (with rVV10 in a layered host), with no spin–orbit coupling. Our own script unfolds their bands onto the host's. The masses missed our check against measured plasma energies: for 10 pairs of host and dopant, HSE06's median error was 32%, and the meta-GGAs' 19 to 34%. In HSE06, Mo in In₂O₃ got no mass, and counts as a miss. P in Ge was within 1%, Sn in In₂O₃ about 10% too light, C in GaAs 45% too heavy, and Nb in SrTiO₃ 65% too light. Two labs' masses for Al in ZnO themselves differ by a factor of 1.8. Between two shapes of cell, for 120 donors and acceptors in r²SCAN, the dopant's effect on the Fermi level differed by a median of 0.006 eV (2% of its depth), and for one in ten by over 0.04 eV (9%). Its effect on the mass differed by under 4% of the mass for nine in ten."], "agreement": {"margin": 0.03, "all methods": {"on_each_pair's_order": {"agree": 0, "disagree": 0, "too_close_to_tell": 3}}, "r²SCAN against HSE06": {"on_each_pair's_order": {"agree": 0, "disagree": 0, "too_close_to_tell": 3}, "mean_difference": 0.0123, "mean_absolute_difference_as_percent_of_the_mean_size": 3.4}, "TASK against HSE06": {"on_each_pair's_order": {"agree": 0, "disagree": 0, "too_close_to_tell": 3}, "mean_difference": 0.0607, "mean_absolute_difference_as_percent_of_the_mean_size": 16.7}, "LAK against HSE06": {"on_each_pair's_order": {"agree": 0, "disagree": 0, "too_close_to_tell": 3}, "mean_difference": 0.008, "mean_absolute_difference_as_percent_of_the_mean_size": 2.2}}}, {"quantity": "the electrons' optical mass over that of the undoped host's rigid bands with as many, less one, in %", "methods_and_checks": ["Plane-wave PAW calculations in VASP 6.6.1 (our patched build) of ordered supercells with the undoped lattice, on r²SCAN's structures (with rVV10 in a layered host), with no spin–orbit coupling. Our own script unfolds their bands onto the host's. Between two shapes of cell, for 120 donors and acceptors in r²SCAN, the dopant's effect on the Fermi level differed by a median of 0.006 eV (2% of its depth), and for one in ten by over 0.04 eV (9%). Its effect on the mass differed by under 4% of the mass for nine in ten."], "agreement": {"margin": 8.0, "all methods": {"on_each_pair's_order": {"agree": 0, "disagree": 0, "too_close_to_tell": 3}}, "r²SCAN against HSE06": {"on_each_pair's_order": {"agree": 0, "disagree": 0, "too_close_to_tell": 3}, "mean_difference": 0.667, "mean_absolute_difference_as_percent_of_the_mean_size": null}, "TASK against HSE06": {"on_each_pair's_order": {"agree": 0, "disagree": 0, "too_close_to_tell": 3}, "mean_difference": -0.667, "mean_absolute_difference_as_percent_of_the_mean_size": null}, "LAK against HSE06": {"on_each_pair's_order": {"agree": 0, "disagree": 0, "too_close_to_tell": 3}, "mean_difference": 0.667, "mean_absolute_difference_as_percent_of_the_mean_size": null}}}, {"quantity": "the rise of the vertical absorption edge with electrons, at the undoped lattice, in eV", "methods_and_checks": ["Plane-wave PAW calculations in VASP 6.6.1 (our patched build) of ordered supercells with the undoped lattice, on r²SCAN's structures (with rVV10 in a layered host), with no spin–orbit coupling. Our own script unfolds their bands onto the host's. None of these functionals has the carriers' dynamical screening, which narrows a real doped crystal's gap, and only the hybrid has part of their exchange. The rise of the absorption edge, or of the Fermi level over the valence edge, missed our check: for 10 donors in oxides and GaN, HSE06's was always above the measured one, by a median of 0.24 eV, or 82%, and the meta-GGAs' by 0.23 to 0.29 eV. It had the right order in 39 of the 41 pairs of one lab's samples that differ by over 0.05 eV."], "agreement": {"margin": 0.03, "all methods": {"on_each_pair's_order": {"agree": 3, "disagree": 0}}, "r²SCAN against HSE06": {"on_each_pair's_order": {"agree": 3, "disagree": 0}, "mean_difference": -0.0407, "mean_absolute_difference_as_percent_of_the_mean_size": 3.4}, "TASK against HSE06": {"on_each_pair's_order": {"agree": 3, "disagree": 0}, "mean_difference": -0.147, "mean_absolute_difference_as_percent_of_the_mean_size": 12.3}, "LAK against HSE06": {"on_each_pair's_order": {"agree": 3, "disagree": 0}, "mean_difference": -0.106, "mean_absolute_difference_as_percent_of_the_mean_size": 8.9}}}, {"quantity": "the scattering potential for electrons, in eV Å³", "methods_and_checks": ["Plane-wave PAW calculations in VASP 6.6.1 (our patched build) of ordered supercells with the undoped lattice, on r²SCAN's structures (with rVV10 in a layered host), with no spin–orbit coupling. Our own script unfolds their bands onto the host's. The array folds host states near the conduction edge onto each other, and the dopant's self-consistent potential mixes them. The scattering potential is the root-mean-square matrix element between those that first become nearly level, about 1.06 eV from the edge and 0.96 Å⁻¹ apart, times the cell's volume. Where a second band is nearly level at the same wavevector, the mean includes the element with it too, which may be zero by symmetry. In the Born approximation the rate of scattering between them goes as its square. It isn't a mobility, and says nothing of scattering between other states. It's left out where the dopant mixes them strongly with further levels. It hasn't been checked against measurements."], "agreement": {"margin": 10.0, "all methods": {"on_each_pair's_order": {"agree": 3, "disagree": 0}}, "r²SCAN against HSE06": {"on_each_pair's_order": {"agree": 3, "disagree": 0}, "mean_difference": -6.0, "mean_absolute_difference_as_percent_of_the_mean_size": 8.3}, "TASK against HSE06": {"on_each_pair's_order": {"agree": 3, "disagree": 0}, "mean_difference": -16.7, "mean_absolute_difference_as_percent_of_the_mean_size": 23.1}, "LAK against HSE06": {"on_each_pair's_order": {"agree": 3, "disagree": 0}, "mean_difference": 0.0, "mean_absolute_difference_as_percent_of_the_mean_size": 0.0}}}]}